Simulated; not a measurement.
{"formula": "KLiCrSe3", "space_group": "P2_1/m", "property": "band gap", "method": {"name": "HSE06, without phonons or spin–orbit coupling", "program": "dft", "known_error": "In our tests HSE06 left no gap in two magnets that are measured to have one of about 1 eV or more."}, "notes": ["The calculation keeps the crystal's symmetry, so it could miss a gap that needs orbitals or charges to order, or atoms to pair.", "The remaining notes are on the crystal's structure and ground state.", "Without a U, r²SCAN can turn an insulating sulfide or selenide with moments into a metal, as r²SCAN did GaV₄S₈ in our tests, though most such metals had no gap in HSE06 either.", "r²SCAN can give a metal moments that are too large, or that the real one lacks, and can choose the wrong order."], "caution": "The crystal's structure or ground state is in some doubt; see the notes after the results.", "structure": {"cell": {"a": 8.401, "b": 3.765, "c": 9.636, "beta": 113.81}, "sites": [["K", "2e", 0.2395, 0.25, 0.269], ["Li", "2e", 0.0797, 0.25, 0.6054], ["Cr", "2e", 0.6772, 0.25, 0.1527], ["Se", "2e", 0.1311, 0.25, 0.8707], ["Se", "2e", 0.5356, 0.25, 0.8658], ["Se", "2e", 0.7516, 0.25, 0.4343]], "relaxed_in": "r²SCAN", "starting_structure": "a calculated one from the Alexandria database"}, "values": {"band_gap_eV": 0.0}, "ground_state": {"method": "r²SCAN", "program": "dft", "energy_above_hull_meV_per_atom": 107, "band_gap_eV": 0.0, "magnetic_order": "ferromagnetic", "kind_of_order_is_decided_in_this_method": false}, "notes_on_the_results": {"notes": ["Neither spin has a gap at the Fermi level in HSE06.", "The remaining notes are on the crystal's structure and ground state.", "The magnetic order is undecided, since the lowest states are too close to rank with confidence."]}, "run_times": {"this_property": ["HSE06 single point with band energies (12 atoms, 70 k-points, bands at 10 k-points, spin-polarised): 2.2 min on 16 vCPUs (Intel Xeon).", "HSE06 single point with band energies (12 atoms, 70 k-points, bands at 10 k-points, spin-polarised): 82 s on 32 vCPUs (Intel Xeon).", "PBEsol+U single point, 6 runs (12 atoms, 12 k-points, spin-polarised): 9 to 24 s each on 4 vCPUs (Intel Xeon), summing to 91 s.", "PBEsol+U search for the lowest filling of the orbitals (12 atoms, 12 k-points, spin-polarised, light settings): 15 s on 4 vCPUs (Intel Xeon).", "Together these used 86 vCPU-minutes."]}}